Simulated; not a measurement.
{"formula": "Rh2WIn", "space_group": "P4/mmm", "property": "optical response and colour of a metal", "method": {"name": "r²SCAN", "program": "dft", "known_error": "In our tests on 21 metals, its reflectance near 633 nm missed the measured one by 4 percentage points in the median, but by 19 to 28 in copper, TiN and AuAl₂, and in an earlier test by 38 in VN."}, "notes": ["The spectrum is that of independent particles, without local fields or spin–orbit coupling. The free electrons' damping isn't calculated, but taken as 0.1 eV. The transitions between bands are smeared by 0.1 eV, and their lifetimes, which would smooth peaks and dips, are left out.", "A reflectance is a flat surface's at normal incidence, and the colour is that of its mirror reflection in daylight. They and ε are means over polarisations. The film is free-standing and has that mean ε, and the sunlight is AM1.5G. The sphere is far smaller than the wavelength, and a value for a range is a mean over photon energy.", "The lowest plasmon is taken as the first energy at which ε₁ rises through zero with an ε₂ under 2, or under 5 if that zero is sharp. The strongest peak of energy loss can lie far higher. Over 8 eV ε₁ often grazes zero, so the plasmon can be many eV wide, and another zero could have counted. Its energy hasn't been tested against measurement."], "structure": {"cell": {"a": 2.864, "c": 7.57}, "sites": [["Rh", "2g", 0, 0, 0.2368], ["W", "1c", 0.5, 0.5, 0], ["In", "1d", 0.5, 0.5, 0.5]], "relaxed_in": "r²SCAN", "starting_structure": "a calculated one from the Alexandria database"}, "values": {"unscreened_plasma_energy_of_free_electrons_eV": 5.79, "least_unscreened_plasma_energy_over_polarisations_eV": 5.71, "polarisation_of_plasmon_and_onset": "none, as they are those of the mean ε", "lowest_plasmon_eV": 13.41, "interband_onset_eV": null, "reflectance_percent": {"450 nm": 53, "550 nm": 57, "633 nm": 61, "650 nm": 62}, "permittivity_at_633_nm": {"ε1": -3.5, "ε2": 26}, "interband_ε2": {"0.5 eV": 28, "0.75 eV": 32, "1 eV": 30, "1.25 eV": 33, "1.5 eV": 37, "2 eV": 25, "3 eV": 17, "5 eV": 12}, "plasmonic_quality_−ε1/ε2_at_633_nm": 0.13, "colour_CIELAB": {"L*": 81, "a*": 0, "b*": 4, "C*": 4}, "sunlight_absorbed_by_an_opaque_piece_percent": 38, "daylight_through_a_10_nm_film_percent": 18, "width_of_hyperbolic_range_eV": 0.0, "absorption_of_a_small_sphere_in_water_um2_per_um3": {"400 to 700 nm": 12, "700 to 1350 nm": 3.8}, "mean_interband_ε2_from_800_to_2500_nm": 32}, "ground_state": {"method": "r²SCAN", "program": "dft", "energy_above_hull_meV_per_atom": 64, "magnetic_order": "none"}, "notes_on_the_results": {"notes": ["The free electrons' plasma energy is 5.79 eV (5.7 across c and 6.0 along c). The mean ε₁ first rises through zero at 1.07 eV, but with an ε₂ of 33 that is too damped to count as a plasmon. The lowest zero that is sharp, or has little loss, is the plasmon at 13.41 eV.", "Up to 8 eV, the mean ε₂ of the transitions between bands has a local peak of 37 at 1.5 eV. It is already over 1 at 0.3 eV, the lowest energy that is looked at, so no onset is given. A clear window, in which it stays under 1 just above the plasmon, is looked for only where the plasmon lies under 5 eV.", "At 633 nm, depending on the polarisation, it reflects 59% across c and 65% along c, a contrast of 5 points by the unrounded values.", "The absorption of a small sphere of it in water has no strong, clear peak between 0.5 and 5 eV, but rises to 45 μm² per μm³ by 5 eV. The sphere's plasmon needs ε₁ near −3.5 and a small ε₂.", "From 2.72 eV to 3.81 eV, ε₁ is negative for one polarisation and positive for another, and that is the widest of several such stretches. But to count as hyperbolic it has to be larger in size than ε₂ in both, and no such range is 0.05 eV wide. Within that stretch it comes nearest at 3.44 eV, where ε is −3.5 + 15i across c and 5.2 + 19i along c."]}, "run_times": {"this_property": ["r²SCAN single point with independent-particle optics (4 atoms, 968 k-points, 484-point k-mesh for the optics, 67 bands, k·p interpolation between the k-points): 38 s on 4 vCPUs (AMD EPYC)."]}}